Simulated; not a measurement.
{"formula": "WMoNiP3", "space_group": "C2/m", "property": "orbital make-up of the electronic states", "method": {"name": "r²SCAN, with Löwdin's projections of the states", "program": "our DFT code", "known_error": "In our tests on 61 crystals, our DFT code and VASP agreed within 0.05 eV on a centre and 1 point on a share nine times in ten, but another choice of orbitals often changes a share by 10 to 60% of itself, and typically moves a centre by 0.1 eV, or by 0.3 for an early metal's d and 0.7 for a metal's p."}, "notes": ["Our DFT code projects the states on free atoms' orbitals, made orthogonal by Löwdin's method, and our own script averages over energy, so counts and shares are approximate.", "A shell's centre is the mean energy of the middle 80% of its filled states, over all its element's atoms, and its marks are the means around their 10% and 90% points. Its count includes its share of the bonds, so a formally empty shell has one too.", "Energies are from the Fermi level, and states are counted down to −12 eV, or −17 for W 5d, Mo 4d and P 3p. A shell may have gaps between its marks, so its centre is a mean and needn't be a level. Weight in a distant band can pull a mark far out, and the centre too.", "Densities of states are of both spins, and are converged to about 5%, except beside narrow peaks and in dips. Those at the Fermi level are averaged over about 0.1 eV, so beside a steep edge they take in its tail.", "The rest of the states lies in shells that aren't named, such as most elements' outer s, or in no orbital, as between the atoms. Most metals' empty p shells aren't projected on, so their neighbours' counts and shares take in part of that weight.", "These states are calculated without spin–orbit coupling, which would split W 5d."], "values": {"filled_shells": {"W 5d": {"electrons_per_atom": 5.2, "centre_eV": -3.51, "lower_mark_eV": -8.3, "upper_mark_eV": -0.7}, "Mo 4d": {"electrons_per_atom": 5.4, "centre_eV": -3.23, "lower_mark_eV": -7.8, "upper_mark_eV": -0.7}, "Ni 3d": {"electrons_per_atom": 8.8, "centre_eV": -2.59, "lower_mark_eV": -4.8, "upper_mark_eV": -1.0}, "P 3p": {"electrons_per_atom": 3.5, "centre_eV": -4.72, "lower_mark_eV": -7.2, "upper_mark_eV": -1.9}}, "states_at_the_fermi_level_per_eV_per_atom": 0.41, "mean_states_per_eV_per_atom_in_ranges_from_the_fermi_level": {"−1.5 to 0 eV": 0.55, "−0.3 to 0 eV": 0.41, "0 to 0.3 eV": 0.5, "0 to 1.5 eV": 0.44}, "shares_at_the_fermi_level_percent": {"W 5d": 28, "Mo 4d": 23, "P 3p": 22, "Ni 3d": 19, "the rest": 7}, "states_at_the_fermi_level_per_eV_per_atom_of_its_element": {"W 5d": 0.7, "Mo 4d": 0.58, "Ni 3d": 0.48, "P 3p": 0.18}}, "structure": {"cell": {"a": 12.596, "b": 3.267, "c": 8.465, "beta": 105.19}, "sites": [["W", "4i", 0.1746, 0, 0.8738], ["Mo", "4i", 0.3235, 0, 0.6323], ["Ni", "2a", 0, 0, 0], ["Ni", "2d", 0, 0.5, 0.5], ["P", "4i", 0.0184, 0, 0.3101], ["P", "4i", 0.3177, 0, 0.3461], ["P", "4i", 0.3742, 0, 0.9385]], "relaxed_in": "r²SCAN", "starting_structure": "a calculated one, made by putting other elements into a structure from the Materials Project or the Crystallography Open Database and relaxing it with the learned potential PET-OMat"}, "ground_state": {"method": "r²SCAN", "program": "our DFT code", "energy_above_hull_meV_per_atom": 66, "magnetic_order": "none"}, "notes_on_the_results": {"notes": ["Within 1.5 eV of the Fermi level the density of states, per eV and atom and averaged over about 0.1 eV, is highest (0.76) at −1.00 eV. Within 1.5 eV of the Fermi level it is lowest (0.31) at +0.50 eV."]}, "run_times": {"this_property": ["Our DFT code, r²SCAN single point with density of states (12 atoms, 605 k-points, 3,528-point k-mesh for the density of states): 71 s on 16 vCPUs (AMD EPYC)."]}}